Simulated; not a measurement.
{"fragment": "Ti(CH3C(CH2)CH3)Br3", "formula": "TiC4H8Br3", "face": "γ-TiAl(110)", "about": "Part of a network of reactions for the thermal atomic layer deposition of TiAl on itself. The slab was cut from the crystal at rev-vdW-DF2's lattice (a = 2.808, c = 4.064 Å), and is 8.4 Å thick, with its lowest 57% of atoms held and Al outermost. Its indices are those of the usual four-atom cell, whose a is √2 times that one. In rev-vdW-DF2 it had the lowest surface energy, by only 1 to 3%, of 8 endings of 5 low-index faces that aren't polar, each in its smallest cell, at chemical potentials midway between those of the film's equilibria with its two neighbouring solids. In rev-vdW-DF2's tests of this slab with Cl, CO and an adatom, a finer k-mesh than the energies' moved an energy of adsorption by up to 0.02 eV (1.3%), a wider cell (where the site was the same) by 0.02 eV (1.4%), and more held layers by 0.09 eV (6.0%), where the percentages are of those energies' mean size. The film is taken to be this form of the crystal, though it may grow in another, or be amorphous. The clean slab has no moment in rev-vdW-DF2, but r²SCAN+rVV10 has a magnetic state that is 5 meV an atom lower, which isn't used.", "method": "Plane-wave PAW DFT. rev-vdW-DF2 made the structures and vibrations, from starts that learned potentials proposed, and r²SCAN+rVV10, optB88-vdW and RPBE are single points on those structures. optB88-vdW is close kin to rev-vdW-DF2, so their agreement shows little, and RPBE has no dispersion, so it binds large fragments too weakly. A star marks what is adsorbed. Each fragment is alone in its cell on a clean face, where a film that grows is crowded and rough. Energies are electronic, with no zero-point energy unless they say so. The slab is Al48Ti36, with its lowest 48 atoms held, in a cell of 1.37 nm² by 27.5 Å, with a dipole correction. Its k-mesh is 2×2 shifted for structures and 3×3 for energies, which are extrapolated from a Gaussian smearing of 0.2 eV. Each energy had a search for lower electronic states. rev-vdW-DF2's also tested for a magnet, and the other methods have spin only where it found one. Free molecules and solids were relaxed in rev-vdW-DF2 too, in cells and meshes of their own, and each method has one cutoff for them and the slab. Atoms count as bonded within 1.22 times the sum of their covalent radii plus 0.1 Å, and hollows of different stacking aren't told apart. Wavenumbers are with the slab held still, so by the reduced mass the stretch of a bond to one of its atoms is too low, by up to about half where that atom is much the lighter.", "search": "The learned potential PET-MAD relaxed 112 starts, which were made by docking it at random sites. It then tried 96 changes to the lowest. Another learned potential relaxed 144 more starts. DFT relaxed 6 of the proposed structures. Its state came from none of those searches' starts, but from a second search or a saddle's descent.", "known_errors": ["Against 9 binding energies of H, O and small molecules on Ru, Rh and Ir, derived from measurements, the mean absolute error was 0.33 eV (29% of the mean size) in rev-vdW-DF2, 0.49 (43%) in r²SCAN+rVV10, 0.33 (29%) in optB88-vdW and 0.29 (25%) in RPBE. In rev-vdW-DF2, all of them were too strong. RPBE's error is mostly that of NH₃ and two alkanes, which it binds too weakly or not at all. In rev-vdW-DF2, 7 differences between them of over 0.2 eV (0.61 on average) were 25% off, and 100% had the right sign. So rev-vdW-DF2 missed our pass mark (0.2 eV and 25%, with differences under 50% off and 85% right in sign). Trends between faces are barely tested. No measured case had a halogen, a precursor or a large ligand, or was on Mo or a compound.", "In all 26 whole reactions that were checked against tabulated enthalpies (of metal halides, carbonyls and RuO₄), all four methods put the way from the gaseous precursor to the film too far uphill, by a mean 1.6 to 1.9 eV a molecule (47% to 57% of the mean size). Their spread doesn't show this error, and how it's shared among the steps is unknown.", "A random 75 early fragments were searched again, about three times as hard and from another seed. In rev-vdW-DF2 that found a state over 0.1 eV lower (3% of a mean formation energy) in 6 of them, by at most 0.8 eV. The larger ones among them had had about 50 to 65 starts on PET-MAD, where later ones have 112."], "first_starts_that_became_something_else_on_PET-MAD": {"Ti(CH3C(CH2)CH3)Br2* + Br*": 32, "TiBr3* + CH3C(CH2)CH3*": 2, "Ti(CH3C(CH)CH3)Br2* + Br* + H*": 1}, "formation_energy_eV": {"reaction": "Ti(solid) + 3 HBr(g) + 4 CH4(g) → Ti(CH3C(CH2)CH3)Br3* + 5.5 H2(g)", "rev-vdW-DF2": -2.71, "r²SCAN+rVV10": -2.7, "optB88-vdW": -3.01, "RPBE": -0.31, "range": "2.70 eV, 124% of their mean size (0.31 eV without RPBE)", "signs": "agree"}, "in_rev-vdW-DF2": {"bonded": "Ti to 4 Al and 1 Ti; Br to 1 Al (×3); C to 1 Al (×2)", "bonds_to_the_slab_Å": {"Ti1–Al(s)": [2.72, 2.94, 2.95, 3.05], "Ti1–Ti(s)": [2.75], "Br2–Al(s)": [2.52], "Br3–Al(s)": [2.49], "Br4–Al(s)": [2.53], "C5–Al(s)": [2.11], "C8–Al(s)": [2.1]}, "own_bonds_Å": {"Ti1–Br2": 2.6, "Ti1–Br3": 2.71, "Ti1–Br4": 2.6, "Ti1–C5": 2.45, "C5–C8": 1.55, "C8–C9": 1.53, "C8–C13": 1.53}, "bader_charge_e": -2.25, "bader_charges_e": {"Ti1": 1.15, "Br2": -0.7, "Br3": -0.73, "Br4": -0.69, "C5": -0.69, "C8": -0.51, "C9": 0.01, "C13": 0.01}, "work_function_eV": {"clean": 4.29, "with_it": 4.53}, "d_band_centre_of_the_bonded_atoms_when_clean_eV": 1.13, "largest_move_of_a_slab_atom_Å": 0.16, "poses_and_their_eV_above_it_on_the_structures_mesh": [["Ti to 4 Al and 1 Ti; Br to 1 Al (×3); C to 1 Al (×2)", 0.0], ["Ti to 4 Al and 1 Ti; Br to 1 Al (×3); C to 1 Al", 0.26]], "structure_Å": "Ti1 0.00 0.00 1.56; Br2 -1.80 -1.57 2.59; Br3 1.68 -1.86 2.57; Br4 1.83 1.57 2.55; C5 -1.71 1.66 2.14; H6 -0.97 1.41 2.93; H7 -2.64 1.17 2.49; C8 -1.93 3.20 2.10; C9 -0.81 3.96 2.81; H10 -0.71 3.61 3.86; H11 0.17 3.84 2.33; H12 -1.03 5.04 2.85; C13 -3.26 3.53 2.77; H14 -4.10 3.00 2.30; H15 -3.49 4.61 2.72; H16 -3.24 3.24 3.84; Ti(s) 0.14 -0.18 -1.18; Al(s) -1.99 -1.61 0.08; Al(s) 2.17 -1.60 0.15; Al(s) -1.97 1.18 0.09; Al(s) 2.23 1.22 0.08; Al(s) -1.96 4.01 0.16"}, "doubts": ["Some of these results are doubtful; see the notes after them."], "notes_on_the_results": {"doubts": ["In DFT 3 of its 6 starts didn't stay whole, and the lowest of those became TiBr3* + CH3C(CH2)CH3*, so this minimum may be a high and short-lived one, whose energy is no guide to how strongly the face binds it."]}, "run_times": ["a search for a fragment's poses with the learned potential PET-MAD (100 atoms): 1,623 s on 16 vCPUs (Intel Xeon).", "relaxations with a learned potential, and not DFT (100 atoms): 25 s on one shared H100.", "rev-vdW-DF2 relaxation of a slab, 7 runs (84 to 100 atoms): 24 to 1,382 s each on 16 vCPUs (AMD EPYC, Intel Xeon).", "rev-vdW-DF2 single point on a slab, with a search for lower electronic states, 3 runs (84 to 100 atoms): 22 to 331 s each on 16 vCPUs (AMD EPYC).", "r²SCAN+rVV10 single point on a slab, with a search for lower electronic states, 2 runs (84 to 100 atoms): 122 to 203 s each on 16 vCPUs (AMD EPYC).", "optB88-vdW single point on a slab, with a search for lower electronic states, 2 runs (84 to 100 atoms): 37 to 61 s each on 16 vCPUs (AMD EPYC).", "RPBE single point on a slab, with a search for lower electronic states, 2 runs (84 to 100 atoms): 27 to 82 s each on 16 vCPUs (AMD EPYC, Intel Xeon).", "rev-vdW-DF2 force constants of an adsorbate by finite differences in the DFT code, 3 runs (100 atoms): 785 to 1,675 s each on 16 vCPUs (AMD EPYC, Intel Xeon)."]}